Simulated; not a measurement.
{"formula": "Ca2Sc4Bi3O2", "space_group": "I4/mmm", "property": "electric field gradients and quadrupole couplings", "method": {"name": "r²SCAN", "program": "dft", "known_error": "In our tests on 74 crystals, none a known magnet or with a U, 83 quadrupole couplings lay typically 10% from the measured ones, but small ones can be far off, and in four salts with nearly degenerate d orbitals Fe's Mössbauer splittings were mostly 1.6 to 3 times too large."}, "notes": ["The gradients are for atoms at rest. Vzz is the tensor's principal value of largest size. A coupling is the size of eQVzz/h, for the isotope's tabulated quadrupole moment Q (Stone, IAEA, INDC(NDS)-0833, 2021, and for Bi arXiv:2503.19488). A site's number counts its element's sites in the structure's order. The gradients are calculated with harder PAW data than usual, which can change the gradients at elements other than Bi by about a tenth.", "Spin–orbit coupling is left out, which can move the gradients at and beside Bi. In our tests it moved some heavy elements' by next to nothing, and Bi's in Bi₂Se₃ by over half.", "The gradients are those of the magnetic state, whose order, uneven filling of the orbitals or slight distortion can give a site a gradient or an asymmetry that the structure's symmetry forbids. Where it makes a site's atoms differ, the largest is given. An NQR line leaves out the hyperfine field of that order, which would split it."], "caution": "Some of these results are doubtful; see the notes after them.", "structure": {"cell": {"a": 4.429, "c": 24.913}, "sites": [["Ca", "4e", 0, 0, 0.308], ["Sc", "8g", 0, 0.5, 0.0827], ["Bi", "2a", 0, 0, 0], ["Bi", "4e", 0, 0, 0.1736], ["O", "4e", 0, 0, 0.4077]], "relaxed_in": "r²SCAN", "starting_structure": "a calculated one from the Alexandria database"}, "values": {"sites": {"Ca": {"Vzz_1e21_V_per_m2": -0.45, "asymmetry": 0.0, "isotope": "43Ca", "quadrupole_coupling_size_MHz": 0.446, "highest_NQR_line_MHz": 0.096}, "Sc": {"Vzz_1e21_V_per_m2": -3.76, "asymmetry": 0.99, "isotope": "45Sc", "quadrupole_coupling_size_MHz": 20.0, "highest_NQR_line_MHz": 3.83}, "Bi1": {"Vzz_1e21_V_per_m2": 9.38, "asymmetry": 0.0, "Vzz_axis": "along c", "isotope": "209Bi", "quadrupole_coupling_size_MHz": 95.7, "highest_NQR_line_MHz": 15.9}, "Bi2": {"Vzz_1e21_V_per_m2": 12.9, "asymmetry": 0.0, "Vzz_axis": "along c (towards a neighbouring Ca)", "isotope": "209Bi", "quadrupole_coupling_size_MHz": 132, "highest_NQR_line_MHz": 21.9}, "O": {"Vzz_1e21_V_per_m2": -0.64, "asymmetry": 0.0, "isotope": "17O", "quadrupole_coupling_size_MHz": 0.398, "highest_NQR_line_MHz": 0.119}}}, "ground_state": {"method": "r²SCAN", "program": "dft", "energy_above_hull_meV_per_atom": 59, "magnetic_order": "antiferromagnetic"}, "notes_on_the_results": {"notes": ["By Löwdin's projections, Bi1's p orbital along the axis of Vzz holds 1.32 electrons, and the two across it 1.41 each on average; Bi2's p orbital along the axis of Vzz holds 1.39 electrons, and the two across it 1.39 each on average. These counts move charge from anions to cations, so they compare only between sites with like neighbours, and to about 0.03 electron. In our tests an imbalance of under 0.2 electron followed the gradient poorly.", "At Ca, Sc and O, a coarser mesh of k-points may change the gradient by up to a quarter, or by 0.04 × 10²¹ V/m² where it is small.", "Where the asymmetry is near 1, Vzz's sign and axis say little.", "The remaining notes are on the crystal's structure and ground state.", "Only some starts reach its moments, and DFT often gives such a metal moments that the real one lacks, so this one's may not be real."]}, "run_times": {"this_property": ["r²SCAN single point with electric field gradients, 2 runs (11 atoms, spin-polarised, 800 eV cutoff): 1.7 min (400 k-points) and 3.6 min (800 k-points) on 16 vCPUs (AMD EPYC).", "r²SCAN single point (11 atoms, 400 k-points, spin-polarised): 47 s on 16 vCPUs (AMD EPYC).", "Together these used 98 vCPU-minutes."]}}